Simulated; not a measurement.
{"title": "Selective deposition: HfI₄ [hafnium tetraiodide] on a layer of the inhibitor AcOH [acetic acid] on amorphous SiO₂ with 4.1 OH per nm²", "layer": {"each_molecule_binds_by": "AcOH + OH* → C₂H₃O₂* + H₂O", "molecules_in_the_full_cell": 5, "molecules_per_nm2": 3.4, "note": "The layer is taken as given here, whether or not it would form and last at a process's temperature."}, "notation": "A star marks what is bound to the surface, and an inhibitor's group is written as its formula in square brackets.", "series": [{"series": "Selective deposition: HfI₄ [hafnium tetraiodide] on a layer of AcOH [acetic acid] on each surface", "what_changes": "the surface"}, {"series": "Selective deposition: each precursor on a layer of AcOH [acetic acid] on amorphous SiO₂ with 4.1 OH per nm²", "what_changes": "the precursor"}, {"series": "Selective deposition: HfI₄ [hafnium tetraiodide] on a layer of each inhibitor on amorphous SiO₂ with 4.1 OH per nm²", "what_changes": "the inhibitor"}], "method": {"slab": "The slab was cut from a glass that the learned potential PET-MAD-S 1.6 quenched from the melt, and that r²SCAN+rVV10 relaxed to zero stress. Its lower part is held, and the cut bonds there are capped with H or OH. That potential chose which silanols to condense, and annealed the top, and r²SCAN+rVV10 then chose among several forms. Learned potentials proposed the layer's packing. For this record DFT relaxed all but the 34 held atoms of the slab's 126 (Si₂₉C₁₀H₂₂O₆₅), in a periodic cell of 12.05 by 12.04 Å at 91° (1.45 nm²) that is 30 Å high. Those atoms and that height are the full layer's.", "dft": "Plane-wave PAW DFT, with a cutoff of 540 eV (around which the plane waves fade out), the Γ point alone, Gaussian smearing of 0.01 eV and a dipole correction. Each gas is one molecule in a box, at the same cutoff. Structures were converged on r²SCAN+rVV10's own forces, to 0.05 eV/Å, or at worst 0.1, unless a doubt says otherwise, by our optimiser, in which a learned potential only chooses the next point. Each energy is then a single point with a search for lower electronic states, magnetic ones included. The values in HSE06-D3(BJ), optB88-vdW, rev-vdW-DF2 and ωB97M-V are such single points on r²SCAN+rVV10's structures, and not those methods' own minima or saddles.", "search": "The structures were proposed by the potential PET-MAD (PET-MAD-S 1.6, learned from r²SCAN without spin), with D3(BJ) added. For binding, the whole precursor was dropped on the layer from up to 32 starts, and the lowest were briefly annealed with the layer. A reaction's own start counts as bound too, unless the potential's way in to it has a hump that would hinder it. A lower start behind such a hump is noted, or listed as a reaction if it binds by over 1.8 eV. Each search's energies count from the lowest, in DFT, of a few forms of the layer alone, among them any lower one that it had itself made. These reactions were searched, unless a note says otherwise: the sort that is fastest on the clean face and up to two others, at the roomiest places that the layer leaves, and the likeliest of a few sorts of attack on the inhibitor. For each, the precursor was lowered into the layer from up to 32 starts, held with its bonds half made, and annealed. The lowest structures were climbed to saddles, or scanned along those bonds. Where the top was low, the precursor was also drawn back out by stages, to look for a higher point on its way in. DFT then converged the best path's top and its products, but didn't follow the path between them. A saddle has a negative curvature in DFT along the reacting bonds, and may have soft unstable motions besides. Where none was reached, the top is a structure that springs held, without the springs' energy, which can lie above or below the true saddle. Where the way in has a top too, the values are for the one whose free energy at 500 K is estimated to be higher, and each rate takes whichever is higher by its own method and temperature. A second learned potential also annealed some of the best structures, and its structure is used where DFT found that clearly lower. A lower pose or path, or another reaction altogether, may exist.", "warnings": "The optimiser's points go through the program's interface for dynamics, which can warn of a trajectory's energy whenever the search jumps to an unrelated structure. A real change of electronic state at a given structure shows against its single point, and is then listed as a doubt.", "states": "All of these are r²SCAN+rVV10's, unless a key names another method. An atom's number is its place in the cell, and a bonded neighbour is any atom within about 1.3 times the sum of the covalent radii, which at a saddle can be a mere contact. Energies count from the surface before the step, with any arriving gas far away. A slab's gap and edges are those of the whole thin slab at its k-points, surface states and underside included, so they aren't the material's own. The dipole is the whole cell's, and is positive where its positive end is on top. The room above a site is the mean distance to the inhibitors' nearest heavy atom from points 1.5, 3 and 4.5 Å above it, each counted up to 6 Å. Positions are those of the precursor and the atoms that hold it, with the vacuum along +z.", "rates": "Rates are by transition-state theory, from each named method's energies on r²SCAN+rVV10's structures, with a value for each temperature. The spread is the range of the methods' logarithms. rev-vdW-DF2 and optB88-vdW are close kin, so their agreement shows little. Gases are ideal, with their translation, rigid rotation, symmetry number and spin. Calculated vibrations are r²SCAN+rVV10's harmonic ones, of the whole molecule and of the surface's light atoms that it engages. A small imaginary one counts as real, and any under 50 cm⁻¹ is raised to that. Vibrations from the clean face are r²SCAN+rVV10's harmonic ones for the same sort of state without the inhibitor, so they leave out any entropy that crowding takes. Estimated vibrations come from a rule of ours, which turns a gas's rigid motions into soft vibrations and is fitted to calculated ones, so their prefactors are only typical ones. On 919 calculated states, most of them outside that fit, it misses the free energy's thermal part by 12% on average (about 13-fold in a rate at 280 °C), and by far more with bulky ligands, so it's shifted to match a like calculated state where there is one. Every site is taken to cover 0.2 nm², to match the calculated one, to ignore its neighbours and to trap each molecule that strikes it while it's empty. Desorption follows from that by detailed balance. “At once” marks a constant over kT/h, about 10¹³ s⁻¹, where this theory fails and no spread is given. A reaction's rate is how fast an unreacted site is converted for good, if that were its only reaction. A product can fall back until its by-product leaves, or until a further step uses it up, which is assumed to take a second. Only the time that a site spends unreacted is counted, so a rate can exceed that step's. The rate includes the wait for a molecule, so it can't exceed the collisions, and methods that all reach that limit may still differ on the barrier. Tunnelling, other conformers and a weakly bound molecule's free gliding are left out, so the spread isn't the whole error. These are single steps on an ideal face, and not rates of growth."}, "known_errors": ["This method's transition states missed our check against measurements: r²SCAN+rVV10 put 18 of 19, mostly of small molecules on silicon and metals, lower against the gas than experiments do, and was off by 0.38 eV on average (76% of their mean size, or 3.7 decades in a rate at 250 °C), and rev-vdW-DF2 by 0.30 eV (59%). A second check judged r²SCAN+rVV10's mean errors by pass marks that we fixed beforehand. Its measurements are mostly of small molecules, and its desorptions mostly of weakly bound ones, near 200 K. The 55 free-energy barriers to desorption from metals were 22% off, mostly too high, which passes, but is no better than guessing one value for all (rev-vdW-DF2 was 30% off, mostly too low, and misses). Without Au and Ag r²SCAN+rVV10's error is 32%, which would miss. The 31 on bare oxides and graphite were 18% off, which passes (rev-vdW-DF2 was 29% off, and misses). The 20 prefactors of desorption were 1.5 decades off, mostly too high, which only just passes, but is no better than guessing one value for all. The 16 free-energy barriers to a first reaction on metals were 26% off, mostly too low, which misses (rev-vdW-DF2 was 26% off, mostly too low, and misses). The 14 free-energy barriers to a layer's decomposition on metals were 51% off, mostly too high, which misses, and is no better than guessing one value for all (rev-vdW-DF2 was 50% off, and misses). The worst was four times too high, in a perfect layer that left its fragments no free site, and 3 more layers gave no value. The 10 chances that a precursor reacts at a collision were 4.2 decades off, too high in 8, which misses, and is no better than guessing one value for all (rev-vdW-DF2 was 4.0 decades off, too high in 8, and misses). About half of those references are our estimates from the dose that saturates a face, whereas the calculation is for its best site. The 12 chances that H₂ or CH₄ reacts at a collision with a metal were 1.6 decades off, too high in 12, which passes (rev-vdW-DF2 was 1.0 decades off, too high in 10, and passes). The 43 full layers' densities were 27% off, which misses. On metals the outcome was right for 42 of 43 molecules that react on heating, and 18 of 27 that leave whole, which misses. Another 5 of its slowest cases hadn't ended. No rate was checked for a precursor of Mo, Ru or Hf, on a native oxide, or for any precursor on a layer.", "The layer is one packing in a small periodic cell, on an ideal slab, and a missing molecule repeats in every cell. A real layer has a range of gaps, and boundaries and dirt, and can spread aside to make room. A co-reactant can also change it, as by hydrolysing a silane's remaining ligands. So these numbers don't say whether a real film grows. No barrier in a layer has been checked against a measurement.", "Forty cases on layers were searched again, from another seed and with twice the effort. In r²SCAN+rVV10, 76 bound states moved by 0.06 eV on average (5% of the binding), and three were lower by 0.2 to 0.9 eV. 126 reactions' tops moved by 0.15 eV (13% of their mean distance from the gas's level): 12 were lower by 0.2 to 1.3 eV, and 14 higher by 0.2 to 1.0. So the fastest rate at 250 °C moved over a hundredfold on 17 of 75 faces. Both searches share their potentials and their rules for sites, and can miss the same path.", "Outside the rates, energies are electronic ones, extrapolated to no smearing, with no zero-point, thermal or entropy terms and no spin–orbit coupling. They hold for this slab and coverage, and the slab's size wasn't varied for this case.", "These are calculated steps on ideal slabs, and no forecast of whether or where a film grows, even where the methods agree. A rule that we built on such steps called 22 of 50 published cases of selective deposition rightly (44%), where always saying “no selectivity” gets 25.", "The SiO₂ slab isn't in its lowest form. The values here count from the slab as it was prepared, unless they say otherwise."], "doubts": ["This is one patch of 1.5 nm² of one glass, whose sites differ from each other and from other patches'. It has strained small rings, and hollows about 5 Å deep."], "on_the_full_layer": {"the_layer_alone": {"room_above_the_roomiest_site_Å": 3.6, "gap_eV": {"r²SCAN+rVV10": 5.3, "HSE06-D3(BJ)": 6.63}, "band_edges_from_the_vacuum_eV": {"r²SCAN+rVV10": {"highest_filled": -6.75, "lowest_empty": -1.45}, "HSE06-D3(BJ)": {"highest_filled": -7.69, "lowest_empty": -1.06}}, "dipole_e_Å": -0.03}, "binding": {"value": {"quantity": "adsorption energy of the whole precursor, which is negative where it binds", "eV": {"r²SCAN+rVV10": -1.51, "HSE06-D3(BJ)": -1.72, "optB88-vdW": -1.5, "rev-vdW-DF2": -1.22, "ωB97M-V": -1.71}, "agreement": "The slab's 5 methods with dispersion agree on the sign, and span 0.50 eV, or 33% of r²SCAN+rVV10's value."}, "held_by": "bonding of its Hf to an inhibitor's O", "shortest_distances_Å": {"its Hf to an inhibitor's O": 2.18}, "height_of_its_Hf_above_the_undisturbed_layer's_highest_heavy_atom_Å": -0.1, "bader_charge_of_the_bound_molecule_e": -0.02}, "reactions": [{"sort": "exchange of its I with the face's O–H", "equation": "O–H* + HfI₄ → O–HfI₃* + HI", "outcome": "DFT converged a saddle. On the way in between the inhibitors, the potential found no hump that lay above both its own top of the reaction and a level 1.1 eV under the gas.", "doubts": ["Some of these results are doubtful; see the notes after them."], "values": [{"quantity": "energy of the saddle, from the layer and the gas apart", "eV": {"r²SCAN+rVV10": -0.82, "HSE06-D3(BJ)": -0.88, "optB88-vdW": -0.75, "rev-vdW-DF2": -0.41, "ωB97M-V": -1.0}, "agreement": "The slab's 5 methods with dispersion agree on the sign, and span 0.59 eV, or 72% of r²SCAN+rVV10's value."}, {"quantity": "barrier, from the bound precursor to the saddle", "eV": {"r²SCAN+rVV10": 0.69, "HSE06-D3(BJ)": 0.84, "optB88-vdW": 0.75, "rev-vdW-DF2": 0.81, "ωB97M-V": 0.71}, "agreement": "The slab's 5 methods with dispersion span 0.15 eV, or 22% of r²SCAN+rVV10's value."}, {"quantity": "that top less the same reaction's on the clean face, each from its own reactants apart, in its own cell and at its own best site, which needn't be the same one", "eV": {"r²SCAN+rVV10": -0.01, "HSE06-D3(BJ)": 0.06, "optB88-vdW": 0.11, "rev-vdW-DF2": 0.17, "ωB97M-V": -0.18}, "agreement": "The slab's 5 methods with dispersion disagree on the sign, and span 0.35 eV."}, {"quantity": "reaction energy with all the products on the surface, from the layer and the gas apart", "eV": {"r²SCAN+rVV10": -1.05, "HSE06-D3(BJ)": -1.22, "optB88-vdW": -1.08, "rev-vdW-DF2": -0.7, "ωB97M-V": -1.39}, "agreement": "The slab's 5 methods with dispersion agree on the sign, and span 0.69 eV, or 66% of r²SCAN+rVV10's value."}, {"quantity": "reaction energy with its last product in the gas, from the layer and the gas apart", "eV": {"r²SCAN+rVV10": -0.6, "HSE06-D3(BJ)": -0.66, "optB88-vdW": -0.56, "rev-vdW-DF2": -0.35, "ωB97M-V": -0.86}, "agreement": "The slab's 5 methods with dispersion agree on the sign, and span 0.51 eV, or 85% of r²SCAN+rVV10's value."}], "states": [{"state": "the reaction's top", "energy_eV": -0.82, "lengths_Å": {"H91–I130": 3.96, "Hf127–O90": 2.46, "O90–H91": 0.96, "Hf127–I130": 4.76}, "height_of_its_Hf_above_the_undisturbed_layer's_highest_heavy_atom_Å": -0.2, "bonded_neighbours_Å": {"O90": "H91 0.96, Si72 1.64, Hf127 2.46", "H91": "O90 0.96", "Hf127": "O95 2.08, O109 2.12, O90 2.46, I131 2.69, I129 2.75, I128 2.76", "I130": "none"}, "bader_charges_e": {"O90": -1.47, "H91": 0.65, "Hf127": 2.37, "I130": -0.63}, "gap_eV": {"r²SCAN+rVV10": 2.03, "HSE06-D3(BJ)": 2.66}, "dipole_e_Å": -0.64}, {"state": "the products on the surface", "energy_eV": -1.05, "lengths_Å": {"H91–I130": 1.62, "Hf127–O90": 2.06, "O90–H91": 2.95, "Hf127–I130": 5.13}, "height_of_its_Hf_above_the_undisturbed_layer's_highest_heavy_atom_Å": -0.5, "bonded_neighbours_Å": {"O90": "Si72 1.58, Hf127 2.06", "H91": "I130 1.62", "Hf127": "O90 2.06, O95 2.19, O109 2.21, I128 2.76, I129 2.77, I131 2.78", "I130": "H91 1.62"}, "bader_charges_e": {"O90": -1.53, "H91": -0.01, "Hf127": 2.42, "I130": 0.06}, "gap_eV": {"r²SCAN+rVV10": 2.54, "HSE06-D3(BJ)": 3.28}, "dipole_e_Å": -1.2}, {"state": "the surface without what leaves", "energy_eV": -0.6, "lengths_Å": {"Hf127–O90": 2.06}, "height_of_its_Hf_above_the_undisturbed_layer's_highest_heavy_atom_Å": -0.5, "bonded_neighbours_Å": {"O90": "Si72 1.58, Hf127 2.06", "Hf127": "O90 2.06, O95 2.20, O109 2.23, I128 2.75, I129 2.77, I131 2.77"}, "bader_charges_e": {"O90": -1.53, "Hf127": 2.42}, "gap_eV": {"r²SCAN+rVV10": 2.62, "HSE06-D3(BJ)": 3.36}, "dipole_e_Å": -1.18}], "positions_Å": {"the reaction's top": "Si72 8.26 6.41 14.78; O90 8.31 5.19 15.88; H91 8.52 4.29 15.62; O95 6.74 6.65 17.47; O109 6.53 3.94 17.80; Hf127 8.07 5.30 18.32; I128 9.77 3.13 18.40; I129 10.08 7.18 18.51; I130 4.70 5.12 14.97; I131 7.18 5.44 20.86"}, "notes_on_the_results": {"doubts": ["Its saddle wasn't followed down to the reactants and the products."]}}, {"sort": "an attack at the O that anchors the inhibitor, with a ligand going to the face's Si", "equation": "[C₂H₃O₂]* + HfI₄ → I* + [C₂H₃O₂]HfI₃", "outcome": "DFT converged a saddle, which in the learned potential leads from the whole precursor to the products. On the way in between the inhibitors, the potential found no hump that lay above both its own top of the reaction and a level 1.1 eV under the gas.", "values": [{"quantity": "energy of the saddle, from the layer and the gas apart", "eV": {"r²SCAN+rVV10": 0.49, "HSE06-D3(BJ)": 0.36, "optB88-vdW": 0.31, "rev-vdW-DF2": 0.58, "ωB97M-V": 0.32}, "agreement": "The slab's 5 methods with dispersion agree on the sign, and span 0.27 eV, or 55% of r²SCAN+rVV10's value."}, {"quantity": "barrier, from the bound precursor to the saddle", "eV": {"r²SCAN+rVV10": 2.0, "HSE06-D3(BJ)": 2.08, "optB88-vdW": 1.8, "rev-vdW-DF2": 1.8, "ωB97M-V": 2.03}, "agreement": "The slab's 5 methods with dispersion span 0.28 eV, or 14% of r²SCAN+rVV10's value."}, {"quantity": "reaction energy with all the products on the surface, from the layer and the gas apart", "eV": {"r²SCAN+rVV10": -0.59, "HSE06-D3(BJ)": -0.83, "optB88-vdW": -0.77, "rev-vdW-DF2": -0.5, "ωB97M-V": -0.74}, "agreement": "The slab's 5 methods with dispersion agree on the sign, and span 0.33 eV, or 56% of r²SCAN+rVV10's value."}, {"quantity": "reaction energy with its last product in the gas, from the layer and the gas apart", "eV": {"r²SCAN+rVV10": 0.24, "HSE06-D3(BJ)": 0.19, "optB88-vdW": 0.28, "rev-vdW-DF2": 0.23, "ωB97M-V": 0.21}, "agreement": "The slab's 5 methods with dispersion agree on the sign, and span 0.09 eV, or 38% of r²SCAN+rVV10's value."}], "states": [{"state": "the reaction's top", "energy_eV": 0.49, "lengths_Å": {"Hf127–O115": 2.41, "I128–Si79": 2.68, "Hf127–I128": 3.03, "O115–Si79": 2.18}, "height_of_its_Hf_above_the_undisturbed_layer's_highest_heavy_atom_Å": -0.2, "bonded_neighbours_Å": {"Si79": "O80 1.62, O70 1.63, O68 1.67, O115 2.18, I128 2.68", "O115": "C114 1.30, Si79 2.18, Hf127 2.41", "Hf127": "O116 2.16, O115 2.41, C114 2.68, I129 2.69, I131 2.71, I130 2.72, I128 3.03", "I128": "Si79 2.68, Hf127 3.03"}, "bader_charges_e": {"Si79": 3.08, "O115": -1.32, "Hf127": 2.21, "I128": -0.47}, "gap_eV": {"r²SCAN+rVV10": 3.2, "HSE06-D3(BJ)": 3.9}, "dipole_e_Å": -0.58}, {"state": "the products on the surface", "energy_eV": -0.59, "lengths_Å": {"Hf127–O115": 2.17, "I128–Si79": 2.46, "Hf127–I128": 3.55, "O115–Si79": 5.56}, "height_of_its_Hf_above_the_undisturbed_layer's_highest_heavy_atom_Å": 0.4, "bonded_neighbours_Å": {"Si79": "O70 1.60, O80 1.63, O68 1.64, I128 2.46", "O115": "C114 1.28, Hf127 2.17", "Hf127": "O115 2.17, O116 2.17, C114 2.56, I130 2.68, I131 2.71, I129 2.72, I128 3.55", "I128": "Si79 2.46, Hf127 3.55"}, "bader_charges_e": {"Si79": 3.13, "O115": -1.26, "Hf127": 2.24, "I128": -0.59}, "gap_eV": {"r²SCAN+rVV10": 3.51, "HSE06-D3(BJ)": 4.23}, "dipole_e_Å": -0.66}, {"state": "the surface without what leaves", "energy_eV": 0.24, "lengths_Å": {"I128–Si79": 2.44}, "bonded_neighbours_Å": {"Si79": "O70 1.61, O80 1.63, O68 1.65, I128 2.44", "I128": "Si79 2.44"}, "bader_charges_e": {"Si79": 3.13, "I128": -0.61}, "gap_eV": {"r²SCAN+rVV10": 5.27, "HSE06-D3(BJ)": 6.13}, "dipole_e_Å": -0.09}]}], "rates": {"celsius": [150, 250, 350], "gas_pressure_Pa": 10, "log10_collisions_with_a_site_per_second": [4.0, 3.9, 3.9], "the_whole_molecule": {"vibrations": "estimated", "entropy_of_adsorption_J_per_mol_K_at_250_C_and_1_bar": -190, "desorption": {"log10_prefactor_per_second_at_250_C": 17.7, "arrhenius_activation_energy_eV_at_250_C": {"r²SCAN+rVV10": 1.45, "rev-vdW-DF2": 1.16, "optB88-vdW": 1.44, "HSE06-D3(BJ)": 1.66, "ωB97M-V": 1.65}, "log10_rate_constant_per_second": {"r²SCAN+rVV10": [0.4, 3.7, 5.9], "rev-vdW-DF2": [3.8, 6.5, 8.3], "optB88-vdW": [0.5, 3.8, 6.0], "HSE06-D3(BJ)": [-2.1, 1.7, 4.2], "ωB97M-V": [-2.0, 1.8, 4.3], "spread": [5.9, 4.8, 4.1]}}, "log10_share_of_sites_taken_if_it_did_not_react": {"r²SCAN+rVV10": [0.0, -0.2, -2.0], "rev-vdW-DF2": [-0.2, -2.5, -4.4], "optB88-vdW": [0.0, -0.2, -2.1], "HSE06-D3(BJ)": [0.0, 0.0, -0.5], "ωB97M-V": [0.0, 0.0, -0.6], "spread": [0.2, 2.5, 3.9]}}, "reactions": [{"equation": "O–H* + HfI₄ → O–HfI₃* + HI", "vibrations": "calculated and from the clean face and estimated", "over_its_transition_state_from_the_bound_molecule": {"log10_prefactor_per_second_at_250_C": 13.1, "arrhenius_activation_energy_eV_at_250_C": {"r²SCAN+rVV10": 0.73, "rev-vdW-DF2": 0.85, "optB88-vdW": 0.79, "HSE06-D3(BJ)": 0.88, "ωB97M-V": 0.75}, "log10_rate_constant_per_second": {"r²SCAN+rVV10": [4.4, 6.1, 7.2], "rev-vdW-DF2": [3.0, 4.9, 6.2], "optB88-vdW": [3.7, 5.5, 6.7], "HSE06-D3(BJ)": [2.6, 4.6, 6.0], "ωB97M-V": [4.2, 5.9, 7.1], "spread": [1.8, 1.5, 1.2]}}, "log10_reverse_rate_constant_per_second": {"r²SCAN+rVV10": [8.4, 9.2, 9.7], "rev-vdW-DF2": [7.6, 8.5, 9.1], "optB88-vdW": [7.2, 8.2, 8.8], "HSE06-D3(BJ)": [7.1, 8.1, 8.8], "ωB97M-V": [6.5, 7.6, 8.4], "spread": [1.9, 1.6, 1.3]}, "desorption_of_its_by_product": {"log10_prefactor_per_second_at_250_C": 15.2, "arrhenius_activation_energy_eV_at_250_C": {"r²SCAN+rVV10": 0.37, "rev-vdW-DF2": 0.28, "optB88-vdW": 0.44, "HSE06-D3(BJ)": 0.48, "ωB97M-V": 0.45}, "log10_rate_constant_per_second": {"r²SCAN+rVV10": [10.8, 11.6, 12.2], "rev-vdW-DF2": [11.9, 12.5, 12.9], "optB88-vdW": [9.9, 10.9, 11.6], "HSE06-D3(BJ)": [9.4, 10.5, 11.3], "ωB97M-V": [9.8, 10.9, 11.5], "spread": [2.5, 2.0, 1.6]}}, "log10_chance_that_a_colliding_molecule_reacts_before_it_leaves": {"r²SCAN+rVV10": [0.0, 0.0, 0.0], "rev-vdW-DF2": [-0.9, -1.6, -2.0], "optB88-vdW": [0.0, 0.0, -0.1], "HSE06-D3(BJ)": [0.0, 0.0, 0.0], "ωB97M-V": [0.0, 0.0, 0.0], "spread": [0.9, 1.6, 2.0]}, "log10_rate_per_site_per_second_if_it_were_the_only_reaction": {"r²SCAN+rVV10": [3.8, 3.9, 3.9], "rev-vdW-DF2": [2.7, 2.3, 1.9], "optB88-vdW": [3.5, 3.9, 3.8], "HSE06-D3(BJ)": [2.6, 3.9, 3.9], "ωB97M-V": [3.8, 3.9, 3.9], "spread": [1.2, 1.6, 2.0]}}, {"equation": "[C₂H₃O₂]* + HfI₄ → I* + [C₂H₃O₂]HfI₃, where the inhibitor's group is in square brackets", "vibrations": "estimated", "over_its_transition_state_from_the_bound_molecule": {"log10_prefactor_per_second_at_250_C": 13.1, "log10_rate_constant_per_second": {"r²SCAN+rVV10": [-11.2, -6.6, -3.4], "rev-vdW-DF2": [-8.8, -4.6, -1.8], "optB88-vdW": [-8.9, -4.7, -1.8], "HSE06-D3(BJ)": [-12.2, -7.3, -4.1], "ωB97M-V": [-11.6, -6.9, -3.7], "spread": [3.4, 2.7, 2.3]}}, "log10_rate_per_site_per_second_if_it_were_the_only_reaction": {"r²SCAN+rVV10": [-11.2, -6.8, -5.4], "rev-vdW-DF2": [-9.1, -7.2, -6.2], "optB88-vdW": [-8.9, -5.0, -4.0], "HSE06-D3(BJ)": [-12.2, -7.3, -4.5], "ωB97M-V": [-11.6, -6.9, -4.2], "spread": [3.3, 2.3, 2.2]}}]}}, "on_the_layer_with_one_molecule_missing": {"the_layer_alone": {"room_above_the_roomiest_site_Å": 5.2, "gap_eV": {"r²SCAN+rVV10": 5.16, "HSE06-D3(BJ)": 6.57}, "band_edges_from_the_vacuum_eV": {"r²SCAN+rVV10": {"highest_filled": -7.01, "lowest_empty": -1.85}, "HSE06-D3(BJ)": {"highest_filled": -7.95, "lowest_empty": -1.38}}, "dipole_e_Å": -0.27}, "binding": {"origin": "It was proposed on the full layer, and DFT began from that layer's structures less the missing molecule, since the search here had found nothing as low.", "value": {"quantity": "adsorption energy of the whole precursor, which is negative where it binds", "eV": {"r²SCAN+rVV10": -1.39, "HSE06-D3(BJ)": -1.59, "optB88-vdW": -1.37, "rev-vdW-DF2": -1.11, "ωB97M-V": -1.58}, "agreement": "The slab's 5 methods with dispersion agree on the sign, and span 0.48 eV, or 35% of r²SCAN+rVV10's value."}, "held_by": "bonding of its Hf to an inhibitor's O", "shortest_distances_Å": {"its Hf to an inhibitor's O": 2.19}, "height_of_its_Hf_above_the_undisturbed_layer's_highest_heavy_atom_Å": 0.0, "bader_charge_of_the_bound_molecule_e": -0.02}, "reactions": [{"sort": "exchange of its I with the face's O–H", "equation": "O–H* + HfI₄ → O–HfI₃* + HI"}, {"sort": "an attack at the O that anchors the inhibitor, with a ligand going to the face's Si", "equation": "[C₂H₃O₂]* + HfI₄ → I* + [C₂H₃O₂]HfI₃", "outcome": "DFT converged a saddle, which in the learned potential leads from the whole precursor to the products. On the way in between the inhibitors, the potential found no hump that lay above both its own top of the reaction and a level 1.1 eV under the gas.", "values": [{"quantity": "energy of the saddle, from the layer and the gas apart", "eV": {"r²SCAN+rVV10": 0.34, "HSE06-D3(BJ)": 0.14, "optB88-vdW": 0.26, "rev-vdW-DF2": 0.5, "ωB97M-V": 0.1}, "agreement": "The slab's 5 methods with dispersion agree on the sign, and span 0.40 eV, or 118% of r²SCAN+rVV10's value."}, {"quantity": "barrier, from the bound precursor to the saddle", "eV": {"r²SCAN+rVV10": 1.73, "HSE06-D3(BJ)": 1.72, "optB88-vdW": 1.63, "rev-vdW-DF2": 1.61, "ωB97M-V": 1.68}, "agreement": "The slab's 5 methods with dispersion span 0.12 eV, or 7% of r²SCAN+rVV10's value."}, {"quantity": "reaction energy with its last product in the gas, from the layer and the gas apart", "eV": {"r²SCAN+rVV10": 0.27, "HSE06-D3(BJ)": 0.23, "optB88-vdW": 0.31, "rev-vdW-DF2": 0.25, "ωB97M-V": 0.25}, "agreement": "The slab's 5 methods with dispersion agree on the sign, and span 0.08 eV, or 30% of r²SCAN+rVV10's value."}], "states": [{"state": "the reaction's top", "energy_eV": 0.34, "lengths_Å": {"Hf122–O110": 2.36, "I123–Si79": 3.42, "Hf122–I123": 2.82, "O110–Si79": 1.91}, "height_of_its_Hf_above_the_undisturbed_layer's_highest_heavy_atom_Å": -0.6, "other_changes_among_the_surface's_own_bonds": "Si79–O111 formed", "bonded_neighbours_Å": {"Si79": "O70 1.61, O68 1.63, O80 1.73, O110 1.91, O111 1.96, C109 2.36", "O110": "C109 1.31, Si79 1.91, Hf122 2.36", "Hf122": "O110 2.36, O80 2.45, I126 2.69, I124 2.71, I125 2.74, I123 2.82", "I123": "Hf122 2.82"}, "bader_charges_e": {"Si79": 3.3, "O110": -1.39, "Hf122": 2.17, "I123": -0.55}, "gap_eV": {"r²SCAN+rVV10": 2.62, "HSE06-D3(BJ)": 3.37}, "dipole_e_Å": -0.83}, {"state": "the surface without what leaves", "energy_eV": 0.27, "lengths_Å": {"I123–Si79": 2.43}, "bonded_neighbours_Å": {"Si79": "O70 1.61, O80 1.63, O68 1.65, I123 2.43", "I123": "Si79 2.43"}, "bader_charges_e": {"Si79": 3.13, "I123": -0.6}, "gap_eV": {"r²SCAN+rVV10": 5.29, "HSE06-D3(BJ)": 6.05}, "dipole_e_Å": -0.54}], "notes_on_the_results": {"doubts": ["In the learned potential its products didn't keep the equation's bonds while they lay together on the surface, so only their energy apart is given."]}}], "rates": {"celsius": [150, 250, 350], "gas_pressure_Pa": 10, "log10_collisions_with_a_site_per_second": [4.0, 3.9, 3.9], "the_whole_molecule": {"vibrations": "estimated", "entropy_of_adsorption_J_per_mol_K_at_250_C_and_1_bar": -201, "desorption": {"log10_prefactor_per_second_at_250_C": 18.2, "arrhenius_activation_energy_eV_at_250_C": {"r²SCAN+rVV10": 1.43, "rev-vdW-DF2": 1.15, "optB88-vdW": 1.41, "HSE06-D3(BJ)": 1.63, "ωB97M-V": 1.62}, "log10_rate_constant_per_second": {"r²SCAN+rVV10": [1.2, 4.4, 6.6], "rev-vdW-DF2": [4.5, 7.2, 8.9], "optB88-vdW": [1.4, 4.6, 6.8], "HSE06-D3(BJ)": [-1.2, 2.6, 5.1], "ωB97M-V": [-1.1, 2.6, 5.1], "spread": [5.7, 4.6, 3.8]}}, "log10_share_of_sites_taken_if_it_did_not_react": {"r²SCAN+rVV10": [0.0, -0.6, -2.7], "rev-vdW-DF2": [-0.6, -3.2, -5.0], "optB88-vdW": [0.0, -0.8, -2.9], "HSE06-D3(BJ)": [0.0, 0.0, -1.2], "ωB97M-V": [0.0, 0.0, -1.2], "spread": [0.6, 3.2, 3.8]}}, "reactions": [{"equation": "O–H* + HfI₄ → O–HfI₃* + HI"}, {"equation": "[C₂H₃O₂]* + HfI₄ → I* + [C₂H₃O₂]HfI₃, where the inhibitor's group is in square brackets", "vibrations": "estimated", "over_its_transition_state_from_the_bound_molecule": {"log10_prefactor_per_second_at_250_C": 13.1, "log10_rate_constant_per_second": {"r²SCAN+rVV10": [-8.0, -4.0, -1.2], "rev-vdW-DF2": [-6.5, -2.8, -0.2], "optB88-vdW": [-6.9, -3.0, -0.4], "HSE06-D3(BJ)": [-7.9, -3.9, -1.2], "ωB97M-V": [-7.5, -3.5, -0.9], "spread": [1.5, 1.2, 1.0]}}, "log10_rate_per_site_per_second_if_it_were_the_only_reaction": {"r²SCAN+rVV10": [-8.0, -4.6, -4.0], "rev-vdW-DF2": [-7.2, -6.0, -5.2], "optB88-vdW": [-6.9, -3.8, -3.3], "HSE06-D3(BJ)": [-7.9, -3.9, -2.3], "ωB97M-V": [-7.5, -3.6, -2.1], "spread": [1.1, 2.4, 3.1]}}]}}, "run_times": ["annealing of the layer with the learned potential PET-MAD and D3(BJ), 2 runs (121 to 126 atoms): 353 to 488 s each on 16 vCPUs (AMD EPYC).", "search for the precursor's poses on the layer with the learned potential PET-MAD and D3(BJ), 2 runs (126 to 131 atoms): 693 to 717 s each on 16 vCPUs (AMD EPYC).", "search for the precursor's reaction in the layer with the learned potential PET-MAD and D3(BJ), 4 runs (126 to 131 atoms): 2,159 to 3,109 s each on 16 vCPUs (AMD EPYC).", "r²SCAN+rVV10 relaxation of a molecule in the DFT code, with the learned potential PET-MAD choosing the steps, 3 runs (2 to 11 atoms): 14 to 91 s each on 8 vCPUs (AMD EPYC).", "r²SCAN+rVV10 single point of a molecule in the DFT code, with a search for lower electronic states, 3 runs (2 to 11 atoms): 31 to 114 s each on 8 vCPUs (AMD EPYC).", "r²SCAN+rVV10 relaxation, with the learned potential PET-MAD choosing the steps, 21 runs (115 to 131 atoms): 30 to 247 s each on 16 vCPUs (AMD EPYC, Intel Xeon).", "anneals by molecular dynamics, and relaxations with a learned potential, and not DFT, 7 runs (126 to 131 atoms): 39 to 172 s each on one shared H100.", "r²SCAN+rVV10 single point, with a search for lower electronic states, 16 runs (115 to 131 atoms): 59 to 193 s each on 16 vCPUs (AMD EPYC).", "r²SCAN+rVV10 search for a saddle in the DFT code, with the learned potential PET-MAD choosing the steps, 5 runs (126 to 131 atoms): 96 to 615 s each on 16 vCPUs (AMD EPYC).", "r²SCAN+rVV10 relaxation of a molecule in the DFT code, with the learned potential PET-MAD choosing the steps, 2 runs (11 atoms): 48 to 71 s each on 16 vCPUs (AMD EPYC).", "r²SCAN+rVV10 single point of a molecule in the DFT code, with a search for lower electronic states, 2 runs (11 atoms): 57 to 103 s each on 16 vCPUs (AMD EPYC).", "rev-vdW-DF2 single point, with a search for lower electronic states, 3 runs (121 to 126 atoms): 51 to 60 s each on 16 vCPUs (AMD EPYC).", "optB88-vdW single point, with a search for lower electronic states, 3 runs (121 to 126 atoms): 54 to 68 s each on 16 vCPUs (AMD EPYC).", "HSE06-D3(BJ) single point, with a search for lower electronic states (126 atoms): 17 s on one H100.", "ωB97M-V single point, with a search for lower electronic states, 2 runs (121 to 126 atoms): 27 to 32 s each on one H200.", "rev-vdW-DF2 single point of a molecule in the DFT code, with a search for lower electronic states, 3 runs (2 to 11 atoms): 19 to 40 s each on 8 vCPUs (AMD EPYC, Intel Xeon).", "optB88-vdW single point of a molecule in the DFT code, with a search for lower electronic states, 3 runs (2 to 11 atoms): 20 to 61 s each on 8 vCPUs (AMD EPYC, Intel Xeon).", "HSE06-D3(BJ) single point of a molecule in the DFT code, with a search for lower electronic states, 2 runs (5 to 11 atoms): 11 to 12 s each on one H200.", "ωB97M-V single point of a molecule in the DFT code, with a search for lower electronic states, 3 runs (5 to 11 atoms): 14 to 20 s each on one H200.", "HSE06-D3(BJ) single point of a molecule in the DFT code, with a search for lower electronic states (2 atoms): 22 s on 8 vCPUs (AMD EPYC).", "ωB97M-V single point of a molecule in the DFT code, with a search for lower electronic states (2 atoms): 65 s on 8 vCPUs (AMD EPYC).", "rev-vdW-DF2 single point of a molecule in the DFT code, with a search for lower electronic states (11 atoms): 38 s on 16 vCPUs (AMD EPYC).", "optB88-vdW single point of a molecule in the DFT code, with a search for lower electronic states (11 atoms): 47 s on 16 vCPUs (AMD EPYC).", "rev-vdW-DF2 single points on 7 structures in the DFT code, with a search for lower electronic states (131 atoms): 751 s on 16 vCPUs (AMD EPYC).", "optB88-vdW single points on 7 structures in the DFT code, with a search for lower electronic states (131 atoms): 501 s on 16 vCPUs (AMD EPYC).", "HSE06-D3(BJ) single points on 7 structures in the DFT code, with a search for lower electronic states (131 atoms): 118 s on one H200.", "ωB97M-V single points on 7 structures in the DFT code, with a search for lower electronic states (131 atoms): 307 s on one H200.", "r²SCAN+rVV10 force constants by finite differences in the DFT code, 4 runs (121 to 131 atoms): 208 to 658 s each on 16 vCPUs (AMD EPYC).", "r²SCAN+rVV10 force constants by finite differences in the DFT code (5 atoms): 134 s on 8 vCPUs (AMD EPYC).", "search for a free molecule's chelates with the learned potential PET-MAD and D3(BJ), 2 runs (11 atoms): 33 to 205 s each on 8 vCPUs (AMD EPYC).", "HSE06-D3(BJ) single point, with a search for lower electronic states (121 atoms): 15 s on one H200.", "HSE06-D3(BJ) single point of a molecule in the DFT code, with a search for lower electronic states (11 atoms): 14 s on one H100.", "rev-vdW-DF2 single points on 6 structures in the DFT code, with a search for lower electronic states (126 atoms): 395 s on 16 vCPUs (AMD EPYC).", "optB88-vdW single points on 6 structures in the DFT code, with a search for lower electronic states (126 atoms): 385 s on 16 vCPUs (AMD EPYC).", "HSE06-D3(BJ) single points on 6 structures in the DFT code, with a search for lower electronic states (126 atoms): 84 s on one H100.", "ωB97M-V single points on 6 structures in the DFT code, with a search for lower electronic states (126 atoms): 212 s on one H200.", "HSE06-D3(BJ) single point, with a search for lower electronic states (126 atoms): 685 s on 16 vCPUs (Intel Xeon).", "ωB97M-V single point, with a search for lower electronic states (126 atoms): 681 s on 16 vCPUs (AMD EPYC)."]}